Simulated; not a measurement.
{"formula": "SrRhGa6", "space_group": "P4/mmm", "property": "optical response and colour of a metal", "method": {"name": "r²SCAN", "program": "dft", "known_error": "In our tests on 21 metals, its reflectance near 633 nm missed the measured one by 4 percentage points in the median, but by 19 to 28 in copper, TiN and AuAl₂, and in an earlier test by 38 in VN."}, "notes": ["The spectrum is that of independent particles, without local fields or spin–orbit coupling. The free electrons' damping isn't calculated, but taken as 0.1 eV. The transitions between bands are smeared by 0.1 eV, and their lifetimes, which would smooth peaks and dips, are left out.", "A reflectance is a flat surface's at normal incidence, and the colour is that of its mirror reflection in daylight. They and ε are means over polarisations. The film is free-standing and has that mean ε, and the sunlight is AM1.5G. The sphere is far smaller than the wavelength, and a value for a range is a mean over photon energy.", "The lowest plasmon is taken as the first energy at which ε₁ rises through zero with an ε₂ under 2, or under 5 if that zero is sharp. The strongest peak of energy loss can lie far higher. Over 8 eV ε₁ often grazes zero, so the plasmon can be many eV wide, and another zero could have counted. Its energy hasn't been tested against measurement."], "structure": {"cell": {"a": 4.316, "c": 8.2}, "sites": [["Sr", "1a", 0, 0, 0], ["Rh", "1b", 0, 0, 0.5], ["Ga", "2h", 0.5, 0.5, 0.1511], ["Ga", "4i", 0, 0.5, 0.335]], "relaxed_in": "r²SCAN", "starting_structure": "a calculated one from the Alexandria database"}, "values": {"unscreened_plasma_energy_of_free_electrons_eV": 5.37, "least_unscreened_plasma_energy_over_polarisations_eV": 4.01, "polarisation_of_plasmon_and_onset": "across c", "lowest_plasmon_eV": 13.9, "interband_onset_eV": null, "reflectance_percent": {"450 nm": 53, "550 nm": 58, "633 nm": 63, "650 nm": 63}, "permittivity_at_633_nm": {"ε1": -9.2, "ε2": 20}, "interband_ε2": {"0.5 eV": 72, "0.75 eV": 56, "1 eV": 40, "1.25 eV": 26, "1.5 eV": 20, "2 eV": 19, "3 eV": 13, "5 eV": 7.1}, "plasmonic_quality_−ε1/ε2_at_633_nm": 0.45, "colour_CIELAB": {"L*": 81, "a*": 3, "b*": 5, "C*": 5}, "sunlight_absorbed_by_an_opaque_piece_percent": 35, "daylight_through_a_10_nm_film_percent": 27, "width_of_hyperbolic_range_eV": 0.0, "absorption_of_a_small_sphere_in_water_um2_per_um3": {"400 to 700 nm": 17, "700 to 1350 nm": 4.9}, "mean_interband_ε2_from_800_to_2500_nm": 41}, "ground_state": {"method": "r²SCAN", "program": "dft", "energy_above_hull_meV_per_atom": 18, "magnetic_order": "none"}, "notes_on_the_results": {"notes": ["The free electrons' plasma energy is 5.37 eV (5.9 across c and 4.0 along c). The plasmon is given for light polarised across c, where the crystal conducts best. With the transitions between bands, the lowest plasmon lies at 13.90 eV, where that polarisation's ε₁ rises through zero and ε₂, with the free electrons' part, is 0.40.", "For light polarised across c, the ε₂ of the transitions between bands is already over 1 at 0.3 eV, the lowest energy that is looked at, so no onset is given. A clear window, in which it stays under 1 just above the plasmon, is looked for only where the plasmon lies under 5 eV.", "At 633 nm, by axis, ε is −11 + 25i across c and −5.0 + 11i along c. Depending on the polarisation, it reflects 67% across c and 55% along c, a contrast of 11 points by the unrounded values.", "The absorption of a small sphere of it in water has no strong, clear peak between 0.5 and 5 eV, but rises to 76 μm² per μm³ by 5 eV. The sphere's plasmon needs ε₁ near −3.5 and a small ε₂.", "From 2.25 eV to 3.30 eV, ε₁ is negative for one polarisation and positive for another. But to count as hyperbolic it has to be larger in size than ε₂ in both, and no such range is 0.05 eV wide. Within that stretch it comes nearest at 2.72 eV, where ε is −5.8 + 14i across c and 5.4 + 13i along c."]}, "run_times": {"this_property": ["r²SCAN single point with independent-particle optics (8 atoms, 384 k-points, 55 empty bands): 11 min on 4 vCPUs (AMD EPYC)."]}}